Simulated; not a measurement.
{"formula": "Ca2H3Br", "space_group": "P-3m1", "property": "band gap under pressure", "method": {"name": "r²SCAN, from cells of slightly less and more volume with the shape and atoms relaxed, at 0 K", "program": "dft", "known_error": "In our tests of r²SCAN on nine mostly stiff crystals without moments, the gap's dE/d ln V was on average 1.0 eV from the measured one and its dE/dP 7 meV per GPa, though a soft crystal's error per GPa can be many times that."}, "notes": ["The remaining notes are on the crystal's structure and ground state.", "The gap in r²SCAN is typically 20 to 30% too narrow, by our tests."], "caution": "Some of these results are doubtful; see the notes after them.", "values": {"gap_slope_with_pressure_meV_per_GPa": 16.0, "gap_slope_with_log_volume_eV": -0.71, "least_direct_gap_slope_with_log_volume_eV": null, "hydrostatic_bulk_modulus_GPa": 44.6}, "structure": {"cell": {"a": 3.894, "c": 6.855}, "sites": [["Ca", "2d", "1/3", "2/3", 0.185], ["H", "1a", 0, 0, 0], ["H", "2d", "1/3", "2/3", 0.8512], ["Br", "1b", 0, 0, 0.5]], "relaxed_in": "r²SCAN", "starting_structure": "a calculated one from the Materials Project"}, "ground_state": {"method": "r²SCAN", "program": "dft", "energy_above_hull_meV_per_atom": 14, "band_gap_eV": 2.1, "magnetic_order": "none"}, "notes_on_the_results": {"notes": ["With 2% less and more volume (steps of 0.02 in ln V), and the shape and atoms relaxed, the pressure changes by +0.93 and −0.86 GPa, which is a bulk modulus of 44.6 GPa. Each 1% of volume changes a by 0.31% and c by 0.38%.", "The r²SCAN gap changes by +14 meV when squeezed and by −14 meV when stretched, so dE/d ln V is −0.71 eV and dE/dP is 16.0 meV per GPa.", "The least direct gap changes by −6 meV when squeezed and by −16 meV when stretched. Those make no single slope. The squeezed side alone gives a dE/d ln V of 0.31 eV and the stretched side −0.81, and neither counts as a result.", "A slope of under 1 eV in the volume is within the method's error, so even its sign is unsure."]}, "run_times": {"this_property": ["r²SCAN relaxation in a fixed cell, 5 runs (6 atoms, 450 k-points): from 8 s (2 steps) to 14 s (5 steps) on 4 vCPUs (AMD EPYC), summing to 52 s.", "r²SCAN single point with band energies, 3 runs (6 atoms, 144 k-points, bands at 53 k-points): 5 to 9 s each on 4 vCPUs (AMD EPYC), summing to 20 s.", "Together these used 4.8 vCPU-minutes."]}}